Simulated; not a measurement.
{"formula": "Pd5GaP", "space_group": "P4/mmm", "property": "Bader charges", "method": {"name": "r²SCAN, with Bader's analysis of the density", "program": "our DFT code", "known_error": "In our tests on over 100 crystals, our DFT code's and VASP's mean charges of an element differed by 0.01 e in the median, and by about 0.3 e at most, in perchlorates, where our DFT code's match a calculation with all the electrons."}, "notes": ["Sites are numbered by element in the order of the structure's list, and are given only where an element's atoms differ by 0.05 e or more.", "A Bader charge is not an oxidation state: in a salt it's usually smaller, and in an alloy it also counts how the atoms share the space.", "Our own script averages the atoms' charges, and gives any maximum of the density on a bond between two like atoms of a non-metal or metalloid to those atoms.", "Electrons between the atoms, as in an electride, count as an atom's unless the density has a maximum there."], "values": {"mean_charges_e": {"Pd": -0.14, "Ga": 0.68, "P": 0.04}, "charges_of_unlike_sites_e": {"Pd1": -0.28, "Pd2": -0.11}, "mean_basin_volumes_Å3": {"Pd": 15.7, "Ga": 12.2, "P": 12.3}}, "structure": {"cell": {"a": 3.897, "c": 6.802}, "sites": [["Pd", "1a", 0, 0, 0], ["Pd", "4i", 0, 0.5, 0.2911], ["Ga", "1c", 0.5, 0.5, 0], ["P", "1b", 0, 0, 0.5]], "relaxed_in": "r²SCAN", "starting_structure": "a calculated one from the Materials Project"}, "ground_state": {"method": "r²SCAN", "program": "our DFT code", "energy_above_hull_meV_per_atom": 0, "magnetic_order": "none"}, "run_times": {"this_property": ["Our DFT code, r²SCAN single point with Bader charges (7 atoms, 810 k-points): 10 s on 4 vCPUs (AMD EPYC)."]}}